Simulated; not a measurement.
{"formula": "Mn2PdO6", "space_group": "C2/m", "property": "band gap", "method": {"name": "HSE06, without phonons or spin–orbit coupling", "program": "dft", "known_error": "In our tests on 44 magnetic insulators of 3d metals, HSE06 missed the measured gap, mostly an edge of absorption, by 0.7 eV on average, and was usually too wide."}, "notes": ["Whether the gap is direct is judged in the zone of the magnetic cell, which is twice as large as the crystal's primitive cell and folds its bands.", "Excitations within a partly filled d shell can absorb light far below this gap.", "The remaining notes are on the crystal's structure and ground state.", "r²SCAN+U+rVV10 can choose the wrong magnetic order, or give one to a crystal that really has none."], "values": {"band_gap_eV": 3.12, "gap_type": "indirect, but nearly direct", "least_direct_gap_eV": 3.14, "sizes_of_the_largest_moments_within_atomic_spheres_μB": {"Mn": 2.71}}, "structure": {"cell": {"a": 12.155, "b": 2.918, "c": 5.533, "beta": 98.15}, "sites": [["Mn", "4i", 0.331, 0, 0.6625], ["Pd", "2a", 0, 0, 0], ["O", "4i", 0.1646, 0, 0.1114], ["O", "4i", 0.1748, 0, 0.5642], ["O", "4i", 0.4887, 0, 0.7531]], "relaxed_in": "r²SCAN+U+rVV10 (U = 1.7 eV on Mn)", "starting_structure": "a calculated one from the Alexandria database"}, "ground_state": {"method": "r²SCAN+U+rVV10", "program": "dft", "energy_above_hull_meV_per_atom": 75, "band_gap_eV": 1.85, "magnetic_order": "antiferromagnetic"}, "run_times": {"this_property": ["HSE06 single point with band energies (18 atoms, 40 k-points, bands at 6 k-points, spin-polarised): 52 s on 16 vCPUs (AMD EPYC)."]}}